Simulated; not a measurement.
{"formula": "C10H10HgI2N4", "space_group": "P-1", "property": "spin–orbit splittings at the band edges", "method": {"name": "r²SCAN with spin–orbit coupling", "program": "dft", "known_error": "In our tests on 11 semiconductors with no atom heavier than tellurium, r²SCAN's split-off energies were typically 5% under the measured ones (in Carrier and Wei, arXiv:cond-mat/0403409), while its gaps are usually too narrow, and its spin splittings have had only one test against measurement (Sakano et al., arXiv:1205.3005)."}, "notes": ["The bands, and so the gap, were made self-consistent with spin–orbit coupling, with no atom moved.", "The crystal has an inversion, which with time reversal keeps every level twofold, so no band's spins are split.", "Coordinates of k are in the reciprocal axes of the conventional cell.", "The remaining notes are on the crystal's structure and ground state.", "With spin–orbit coupling a gap in r²SCAN+rVV10 is usually too narrow, so it needn't be nearer the real one than the gap without."], "caution": "The crystal's structure or ground state is in some doubt; see the notes after the results.", "structure": {"cell": {"a": 7.247, "b": 10.312, "c": 10.6, "alpha": 115.02, "beta": 92.2, "gamma": 100.92}, "sites": [["Hg", "2i", 0.2035, 0.1786, 0.1077], ["C", "2i", 0.0956, 0.8219, 0.4599], ["C", "2i", 0.1069, 0.8225, 0.3289], ["C", "2i", 0.12, 0.7003, 0.4789], ["C", "2i", 0.1421, 0.7023, 0.2168], ["C", "2i", 0.1553, 0.5789, 0.367], ["C", "2i", 0.1677, 0.5801, 0.236], ["C", "2i", 0.2995, 0.3483, 0.9207], ["C", "2i", 0.3497, 0.4632, 0.7543], ["C", "2i", 0.3649, 0.1375, 0.8011], ["C", "2i", 0.3903, 0.2145, 0.7212], ["N", "2i", 0.2122, 0.4565, 0.1306], ["N", "2i", 0.2521, 0.4687, 0.0201], ["N", "2i", 0.309, 0.2217, 0.924], ["N", "2i", 0.3494, 0.3469, 0.7976], ["H", "2i", 0.0683, 0.9164, 0.5477], ["H", "2i", 0.0907, 0.9178, 0.3141], ["H", "2i", 0.113, 0.7012, 0.5812], ["H", "2i", 0.153, 0.7024, 0.1153], ["H", "2i", 0.1776, 0.4837, 0.3798], ["H", "2i", 0.2179, 0.439, 0.6873], ["H", "2i", 0.3862, 0.0291, 0.7769], ["H", "2i", 0.4684, 0.4701, 0.6959], ["H", "2i", 0.4345, 0.1859, 0.6186], ["H", "2i", 0.3627, 0.5665, 0.8472], ["I", "2i", 0.1943, 0.8513, 0.9285], ["I", "2i", 0.3864, 0.2349, 0.3574]], "relaxed_in": "r²SCAN+rVV10", "starting_structure": "a measured one from the Crystallography Open Database"}, "values": {"r²SCAN_gap_without_the_coupling_eV": 1.67, "r²SCAN_gap_with_the_coupling_eV": 1.5, "valence_top_at": "zone-boundary point k = (0, 0.5, −0.5)", "conduction_bottom_at": "near k = (0.05, −0.26, 0.26)", "valence_spin_splitting_meV": 0, "valence_spin_splitting_coefficient_α_eV_Å": 0, "conduction_spin_splitting_meV": 0, "conduction_spin_splitting_coefficient_α_eV_Å": 0}, "ground_state": {"method": "r²SCAN+rVV10", "program": "dft", "energy_above_hull_meV_per_atom": 260, "magnetic_order": "none"}, "notes_on_the_results": {"notes": ["Without the coupling, neither edge is a threefold level that lies clear of the other bands, so no split-off energy is given.", "The remaining notes are on the crystal's structure and ground state.", "Its volume ends 6% smaller than in the measured structure from which it began. The calculation leaves out thermal and zero-point expansion.", "In our tests on crystals of molecules, so narrow a gap in r²SCAN+rVV10 was typically 25 to 40% narrower than HSE06's, which may itself be too narrow."]}, "run_times": {"this_property": ["r²SCAN single point, 2 runs (54 atoms): 12 s (18 k-points) and 12 s (60 k-points) on 16 vCPUs.", "r²SCAN single point with band energies, 2 runs (54 atoms, 18 k-points): 13 s (bands at 16 k-points) and 15 s (bands at 64 k-points) on 16 vCPUs (AMD EPYC).", "r²SCAN+SOC single point with band energies (54 atoms, 18 k-points, with a search for the band edges over many further k-points): 47 s on 16 vCPUs (Intel Xeon).", "Together these used 26 vCPU-minutes."]}}